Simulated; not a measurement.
{"formula": "Eu3Au", "space_group": "Pnma", "property": "Mössbauer parameters", "of": {"nucleus": "197Au"}, "method": {"name": "r²SCAN", "program": "dft", "known_error": "Those of linear gold(I) were 11 to 38% too small, and those of square-planar gold(III) up to 1.9 mm/s off, most of all where the measured one is near zero. These runs use the DFT code's usual PAW data, as the ground state did."}, "notes": ["The hyperfine field rests on the calculated magnetic order, leaves out its orbital and dipolar parts, which can be as large, and isn't given as a value. It has hardly been tested at this nucleus, and may be several times off.", "Spin–orbit coupling is left out, which can move the gradients at and beside Eu and Au. In our tests it moved some heavy elements' by next to nothing, and Bi's in Bi₂Se₃ by over half.", "The gradients are those of the magnetic state, whose order, uneven filling of the orbitals or slight distortion can give a site a gradient or an asymmetry that the structure's symmetry forbids.", "The line was fitted to shifts from −1.47 to +2.45 mm/s, so one outside that range may be further off.", "The remaining notes are on the crystal's structure and ground state.", "r²SCAN puts Eu's filled 4f levels too high, which narrows the gap of a compound of divalent Eu or closes it, and its volume can be 5% too small.", "r²SCAN can choose the wrong magnetic order in a metal."], "values": {"sites": {"Au": {"isomer_shift_mm_per_s": null, "quadrupole_splitting_mm_per_s": 1.62, "Vzz_1e21_V_per_m2": 15.3, "asymmetry": 0.04, "Vzz_axis": "at 34° to its shortest bond (to Eu)", "contact_hyperfine_field_T": null}}}, "structure": {"cell": {"a": 7.786, "b": 10.22, "c": 6.909}, "sites": [["Eu", "4c", 0.0261, 0.25, 0.1402], ["Eu", "8d", 0.1755, 0.06, 0.6662], ["Au", "4c", 0.3796, 0.25, 0.9391]], "relaxed_in": "r²SCAN", "starting_structure": "a calculated one from the Materials Project"}, "ground_state": {"method": "r²SCAN", "program": "dft", "energy_above_hull_meV_per_atom": 0, "magnetic_order": "ferromagnetic"}, "notes_on_the_results": {"notes": ["The parameters are for atoms at rest. Velocities are for the γ ray of 77.3 keV. The splitting has the sign of eQVzz, for the ground level's tabulated quadrupole moment Q of +547 mb (Stone, IAEA, INDC(NDS)-0833, 2021).", "At Au the isomer shift comes out as +7.52 mm/s.", "At Au the calculation gives a contact hyperfine field of −92.7 T, counted as positive along the crystal's net spin moment.", "By Löwdin's projections in the DFT code, Au's d orbitals hold 9.60 electrons, and dxy + dx²−y² − (dxz + dyz)/2 − dz² is +0.01, with z along the axis of Vzz. These counts move charge from anions to cations, so they compare only between sites with like neighbours, and to about 0.03 electron. A positive imbalance makes Vzz more positive, but uneven p orbitals, which aren't counted, often outweigh it.", "The isomer shift is against a source in Pt, from the density at the nucleus by a straight line that is fitted to the measured shifts of 12 sites. It misses those by nearly a fifth of their range, so the shift isn't given as a value."]}, "run_times": {"this_property": ["r²SCAN single point with electric field gradients (16 atoms, 336 k-points, spin-polarised): 5.5 min on 16 vCPUs (Intel Xeon).", "r²SCAN single point with electric field gradients on a coarser k-mesh as a check (16 atoms, 180 k-points, spin-polarised): 3.9 min on 16 vCPUs (Intel Xeon).", "r²SCAN single point (16 atoms, 180 k-points, spin-polarised): 2.5 min on 16 vCPUs (AMD EPYC).", "Together these used 3.1 vCPU-hours."]}}